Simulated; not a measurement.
{"material": "amorphous SiO₂/largely crystalline HfO₂ with an oxide layer of 50% Ge and 50% Tl", "family": "dipole layers between amorphous silica and largely crystalline hafnia", "design": {"dopant": "Tl", "codopant": "Ge", "share": 50}, "added_cations_1e14_per_cm2": {"Ge": 3.63, "Tl": 3.63}, "method": "Learned potentials made this structure. NEP89 quenched the two films, and PET-MAD relaxed them, and then, with every mass set to 25 u, melted the middle of the stack at 5000 K, held it at 3200 K for 4.5 ps, cooled it to 1400 K in 9 ps and then to 100 K, and relaxed it. r²SCAN at 500 eV (PAW, Γ point, dipole correction) then relaxed it for up to 12 steps, towards 0.12 eV/Å. Atoms tagged 0 stayed where the potentials put them, and those tagged 2 moved as one body. The undoped stacks' and crystalline oxides' values were calculated beforehand in the DFT code, with the same PAW files. A threshold shift is the vacuum step of a blank, which is the same stack with a layer of HfO₂, less this stack's.", "check_against_measurements": "This method missed its check: for six elements, differences between mean shifts were 0.32 V off, where 0.25 was allowed and predicting no change gives 0.44. That supports a large change's direction, and not its size. The other quantities are unchecked. No measured shift was compared for Ge. No measured shift was compared for Tl.", "limits": "There is no silicon channel, gate metal or fixed charge, and the layer was put at the interface by hand. The potentials have no explicit long-range electrostatics. PET-MAD's energies favour large dipoles more than r²SCAN's do, so it probably exaggerates differences between layers. The slab's free faces can set its gap. The melt's height is fixed by an assumed volume for each oxide, which the added thickness mostly repeats.", "note": "This is one small glass. Its step scatters from glass to glass by 0.6 to 1.2 V, depending on the layer, so only the mean of many is a prediction. A state's shares are as the DFT code divides it among the atoms, and another division would give other shares.", "zero_of_the_shifts": "The blank only adds HfO₂ to HfO₂, which should shift nothing, yet its vacuum step lies 0.26 ± 0.05 V from that of the stack with no layer, for an unknown cause. So the zero of these shifts is unsure by about that much, and those from the blank were mostly more negative than the measured ones.", "threshold_shift_of_all_cells_V": {"mean": -0.809, "standard_error": 0.084, "cells": 128, "mean_from_the_stack_with_no_layer": -0.544}, "r2SCAN": {"vacuum_step_hafnia_less_silica_eV": -2.332, "slab_gap_eV": 2.55, "highest_filled_state_shares": {"O": 0.62, "Si": 0.03, "Hf": 0.0, "Ge": 0.01, "Tl": 0.34}, "lowest_empty_state_shares": {"O": 0.39, "Si": 0.0, "Hf": 0.61, "Ge": 0.0, "Tl": 0.0}, "threshold_shift_V": 0.404, "largest_force_left_eV_per_angstrom": 0.067, "dopants": {"Ge": {"effective_coordination_number": 4.28, "oxygen_bond_angstrom": 1.803, "share_of_its_oxygens_on_Si": 0.33, "share_of_its_oxygens_on_Hf": 0.6}, "Tl": {"effective_coordination_number": 3.61, "oxygen_bond_angstrom": 2.658, "share_of_its_oxygens_on_Si": 0.83, "share_of_its_oxygens_on_Hf": 0.08}}, "Si_O_Si_bridges": 43, "oxygens_on_one_Si": 10, "O_O_bonds": 0}, "structure_from_the_learned_potentials": {"cell_angstrom": [10.5, 10.5, 29.0], "elements": "O O O O Si O O Si Si Si O O Si O O O O Si Si O O O O O Si Si O Si O O O O O Si Si Si O Si Si Si Si O O O O O O Si O O O O O O O O O O Si Si Si O O Si O O Si O O O Si O O O O O Hf O O Hf O O O O Hf O O O O O O O Hf O Hf O Hf O O Hf O O Hf Hf Hf Hf O Hf Hf O O Hf O O Hf O O O O O O Hf Hf O Hf O O O O O Hf Hf Hf O O Hf O Hf O O Hf O O O O O Ge O Tl O Tl O Tl Ge O Tl Ge O Ge O O O", "tags": "101101000001100010010001011001010111111110001101100101011110111010010001211112222122122111112211122211121112211212122121211121121212222212211222111111111111111111", "positions_angstrom": [[3.111, 7.814, 9.421], [8.428, 9.501, 7.383], [1.266, 2.819, 9.496], [1.259, 5.071, 17.591], [6.46, 1.243, 5.907], [9.466, 9.56, 14.297], [7.334, 5.438, 5.624], [0.918, 10.482, 6.421], [5.293, 10.36, 8.151], [8.407, 6.592, 6.082], [3.147, 2.494, 5.99], [6.942, 9.407, 14.711], [7.657, 7.322, 11.172], [2.041, 4.934, 5.96], [6.105, 4.55, 7.873], [6.341, 0.931, 7.499], [4.78, 10.022, 9.672], [0.314, 2.493, 8.234], [7.405, 8.448, 8.079], [2.051, 10.182, 9.828], [0.814, 1.424, 7.143], [8.409, 8.034, 5.252], [5.873, 8.886, 7.69], [4.739, 5.418, 9.891], [0.693, 5.272, 6.828], [8.303, 1.908, 11.922], [8.101, 3.53, 11.927], [3.574, 0.929, 6.035], [9.287, 2.164, 8.627], [4.919, 2.827, 9.881], [3.861, 0.274, 7.511], [4.551, 1.68, 12.394], [2.281, 0.068, 5.523], [0.733, 9.452, 9.233], [3.402, 9.28, 10.213], [9.223, 4.723, 11.99], [3.765, 6.424, 12.335], [1.776, 6.855, 9.383], [9.133, 1.12, 9.89], [8.183, 8.543, 14.099], [10.197, 3.866, 14.573], [7.872, 6.982, 7.574], [10.147, 10.115, 5.472], [5.003, 0.852, 5.237], [9.754, 4.086, 16.117], [0.617, 7.943, 9.85], [0.218, 3.897, 7.492], [4.382, 2.947, 11.463], [2.779, 3.382, 11.442], [9.927, 5.966, 6.057], [1.153, 6.205, 8.055], [6.226, 6.706, 11.548], [7.592, 0.254, 5.246], [1.336, 3.85, 14.656], [3.555, 4.084, 8.0], [7.626, 1.224, 10.531], [3.349, 9.173, 11.798], [8.735, 6.067, 11.213], [1.529, 3.979, 10.628], [6.264, 4.364, 6.242], [4.909, 5.737, 11.492], [9.86, 10.228, 9.552], [1.913, 5.535, 10.299], [4.898, 4.13, 8.914], [9.819, 1.594, 11.318], [6.743, 2.852, 5.792], [3.355, 4.049, 6.375], [0.128, 4.195, 11.404], [0.94, 9.397, 7.625], [4.732, 4.597, 5.686], [8.635, 9.6, 5.774], [7.599, 8.196, 9.758], [4.589, 9.629, 21.948], [8.006, 0.884, 20.067], [0.285, 0.711, 19.783], [8.154, 7.179, 15.102], [9.819, 4.386, 18.131], [7.358, 0.883, 23.708], [2.06, 9.627, 21.742], [0.818, 2.629, 23.33], [7.358, 7.885, 23.719], [3.634, 6.328, 18.168], [7.357, 4.378, 23.714], [4.914, 4.383, 23.756], [1.828, 3.382, 16.496], [4.914, 7.877, 23.759], [4.593, 2.631, 21.943], [8.588, 4.423, 20.051], [5.41, 10.037, 19.085], [0.621, 4.333, 19.848], [5.475, 2.436, 18.639], [8.101, 9.864, 17.85], [6.063, 2.63, 23.336], [9.836, 9.629, 21.951], [4.697, 4.578, 18.254], [6.16, 4.655, 19.644], [7.196, 2.786, 19.638], [4.916, 0.882, 23.759], [7.309, 6.138, 21.759], [6.061, 9.629, 23.34], [8.45, 6.105, 17.825], [3.098, 9.532, 18.007], [9.594, 0.884, 17.736], [0.812, 6.13, 23.332], [1.377, 2.353, 19.849], [1.627, 9.41, 19.508], [0.092, 0.953, 15.859], [3.475, 7.88, 22.227], [6.057, 6.13, 23.34], [3.326, 4.349, 19.915], [6.298, 8.202, 16.995], [8.722, 7.881, 22.241], [2.602, 1.312, 16.726], [7.307, 9.631, 21.754], [7.498, 6.208, 19.706], [4.592, 6.132, 21.94], [10.17, 4.383, 23.761], [3.715, 3.584, 16.865], [2.111, 7.883, 23.706], [0.578, 2.553, 17.947], [9.838, 6.133, 21.946], [1.937, 5.917, 19.457], [4.246, 0.917, 18.03], [3.005, 1.101, 19.812], [3.478, 4.381, 22.224], [8.566, 2.686, 18.173], [0.608, 9.904, 17.693], [2.064, 2.632, 21.742], [6.067, 7.611, 19.635], [2.111, 4.377, 23.699], [4.494, 8.142, 18.502], [3.48, 0.88, 22.225], [8.726, 4.382, 22.239], [10.171, 0.881, 23.759], [9.84, 2.633, 21.947], [0.816, 9.627, 23.332], [3.293, 8.024, 20.122], [8.728, 0.881, 22.236], [2.111, 0.878, 23.696], [8.128, 0.919, 16.033], [7.242, 9.491, 19.689], [2.062, 6.136, 21.746], [10.169, 7.878, 23.763], [7.313, 2.636, 21.753], [9.736, 2.426, 13.976], [8.53, 7.937, 20.153], [9.145, 0.836, 14.547], [5.203, 4.226, 12.104], [5.67, 2.501, 14.409], [2.176, 9.434, 15.007], [4.512, 8.354, 13.755], [8.05, 8.21, 12.519], [1.55, 7.261, 12.827], [6.927, 9.977, 16.389], [7.863, 1.056, 13.222], [2.2, 0.695, 12.784], [1.579, 10.39, 16.238], [9.558, 4.989, 13.577], [7.24, 6.707, 16.552], [5.43, 0.335, 16.531], [6.039, 5.492, 16.887], [0.862, 7.622, 19.406]]}, "structure_after_r2SCAN": {"cell_angstrom": [10.5, 10.5, 29.0], "elements": "O O O O Si O O Si Si Si O O Si O O O O Si Si O O O O O Si Si O Si O O O O O Si Si Si O Si Si Si Si O O O O O O Si O O O O O O O O O O Si Si Si O O Si O O Si O O O Si O O O O O Hf O O Hf O O O O Hf O O O O O O O Hf O Hf O Hf O O Hf O O Hf Hf Hf Hf O Hf Hf O O Hf O O Hf O O O O O O Hf Hf O Hf O O O O O Hf Hf Hf O O Hf O Hf O O Hf O O O O O Ge O Tl O Tl O Tl Ge O Tl Ge O Ge O O O", "tags": "101101000001100010010001011001010111111110001101100101011110111010010001211112222122122111112211122211121112211212122121211121121212222212211222111111111111111111", "positions_angstrom": [[3.129, 7.842, 9.394], [8.428, 9.501, 7.383], [1.304, 2.814, 9.471], [1.494, 5.393, 17.383], [6.46, 1.243, 5.907], [9.534, 9.858, 14.065], [7.334, 5.438, 5.624], [0.918, 10.482, 6.421], [5.293, 10.36, 8.151], [8.407, 6.592, 6.082], [3.147, 2.494, 5.99], [7.027, 9.689, 14.539], [7.679, 7.419, 11.116], [2.041, 4.934, 5.96], [6.105, 4.55, 7.873], [6.341, 0.931, 7.499], [4.789, 10.047, 9.676], [0.314, 2.493, 8.234], [7.405, 8.448, 8.079], [2.052, 10.192, 9.835], [0.814, 1.424, 7.143], [8.409, 8.034, 5.252], [5.873, 8.886, 7.69], [4.772, 5.438, 9.878], [0.693, 5.272, 6.828], [8.28, 2.087, 11.804], [8.119, 3.709, 11.772], [3.574, 0.929, 6.035], [9.287, 2.164, 8.627], [4.924, 2.84, 9.894], [3.861, 0.274, 7.511], [4.592, 1.762, 12.442], [2.281, 0.068, 5.523], [0.738, 9.457, 9.231], [3.414, 9.297, 10.2], [9.269, 4.869, 11.851], [3.817, 6.48, 12.317], [1.801, 6.871, 9.36], [9.127, 1.12, 9.878], [8.263, 8.827, 13.92], [10.379, 4.11, 14.375], [7.872, 6.982, 7.574], [10.147, 10.115, 5.472], [5.003, 0.852, 5.237], [10.015, 4.364, 15.938], [0.64, 7.945, 9.848], [0.218, 3.897, 7.492], [4.392, 2.99, 11.468], [2.79, 3.406, 11.43], [9.927, 5.966, 6.057], [1.153, 6.205, 8.055], [6.287, 6.742, 11.541], [7.592, 0.254, 5.246], [1.52, 4.112, 14.443], [3.555, 4.084, 8.0], [7.608, 1.301, 10.482], [3.384, 9.193, 11.785], [8.797, 6.217, 11.091], [1.566, 4.002, 10.57], [6.264, 4.364, 6.242], [4.952, 5.789, 11.47], [9.862, 10.225, 9.582], [1.997, 5.548, 10.262], [4.898, 4.13, 8.914], [9.796, 1.669, 11.284], [6.743, 2.852, 5.792], [3.355, 4.049, 6.375], [0.14, 4.263, 11.276], [0.94, 9.397, 7.625], [4.732, 4.597, 5.686], [8.635, 9.6, 5.774], [7.585, 8.283, 9.726], [4.835, 10.076, 21.745], [8.236, 1.302, 19.834], [0.505, 1.102, 19.726], [8.28, 7.475, 14.921], [10.025, 4.774, 17.926], [7.604, 1.329, 23.505], [2.306, 10.074, 21.539], [1.064, 3.076, 23.128], [7.603, 8.332, 23.517], [3.854, 6.717, 17.964], [7.603, 4.825, 23.511], [5.16, 4.83, 23.554], [1.962, 3.648, 16.31], [5.16, 8.324, 23.556], [4.839, 3.078, 21.74], [8.815, 4.872, 19.849], [5.565, 10.471, 18.864], [0.839, 4.732, 19.642], [5.744, 2.821, 18.471], [8.226, 10.187, 17.66], [6.309, 3.076, 23.134], [10.082, 10.075, 21.748], [4.907, 4.946, 18.099], [6.381, 5.091, 19.434], [7.426, 3.213, 19.438], [5.162, 1.328, 23.556], [7.555, 6.585, 21.556], [6.307, 10.076, 23.137], [8.59, 6.455, 17.598], [3.245, 9.962, 17.804], [9.697, 1.234, 17.542], [1.058, 6.576, 23.13], [1.553, 2.738, 19.675], [1.833, 9.818, 19.346], [0.169, 1.163, 15.692], [3.721, 8.326, 22.025], [6.303, 6.577, 23.137], [3.586, 4.842, 19.803], [6.415, 8.517, 16.798], [8.968, 8.328, 22.038], [2.692, 1.589, 16.391], [7.553, 10.078, 21.552], [7.715, 6.662, 19.504], [4.838, 6.578, 21.737], [10.416, 4.83, 23.558], [3.809, 3.631, 17.048], [2.357, 8.329, 23.503], [0.751, 2.872, 17.77], [10.084, 6.58, 21.744], [2.17, 6.308, 19.234], [4.363, 1.429, 17.757], [3.205, 1.546, 19.578], [3.724, 4.827, 22.022], [8.773, 3.095, 17.966], [0.741, 10.3, 17.607], [2.31, 3.079, 21.539], [6.261, 8.035, 19.412], [2.357, 4.823, 23.496], [4.673, 8.589, 18.266], [3.726, 1.326, 22.022], [8.972, 4.828, 22.037], [10.417, 1.328, 23.557], [10.086, 3.08, 21.744], [1.062, 10.074, 23.129], [3.528, 8.472, 19.927], [8.974, 1.328, 22.034], [2.357, 1.324, 23.493], [8.232, 1.243, 15.872], [7.372, 9.923, 19.499], [2.308, 6.583, 21.543], [10.415, 8.324, 23.561], [7.559, 3.082, 21.55], [9.901, 2.67, 13.817], [8.727, 8.38, 19.955], [9.246, 1.12, 14.381], [5.225, 4.276, 12.086], [5.784, 2.816, 14.306], [2.211, 9.514, 14.944], [4.547, 8.418, 13.755], [8.086, 8.398, 12.378], [1.6, 7.321, 12.779], [7.036, 10.301, 16.197], [7.863, 1.384, 13.19], [2.209, 0.746, 12.688], [1.687, 10.618, 16.082], [9.642, 5.198, 13.417], [7.352, 7.02, 16.344], [5.545, 0.671, 16.342], [6.171, 5.775, 16.636], [1.102, 8.008, 19.232]]}, "run_times": ["melt and quench of 2 cells with the learned potential PET-MAD, 64 runs (162 atoms): 2,270 to 5,699 s each on 4 vCPUs (AMD EPYC, Intel Xeon).", "r²SCAN relaxation, 128 runs (162 atoms): 89 to 699 s each on 16 vCPUs (AMD EPYC, Intel Xeon).", "HSE06 single point, 4 runs (162 atoms): 408 to 1,136 s each on 16 vCPUs (AMD EPYC, Intel Xeon)."]}